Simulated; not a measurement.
{"formula": "CsThSe2Cl", "space_group": "P2_1/m", "property": "Bader charges", "method": {"name": "r²SCAN+rVV10, with Bader's analysis of the density", "program": "our DFT code", "known_error": "In our tests on over 100 crystals, our DFT code's and VASP's mean charges of an element differed by 0.01 e in the median, and by about 0.3 e at most, in perchlorates, where our DFT code's match a calculation with all the electrons."}, "notes": ["A Bader charge is not an oxidation state: in a salt it's usually smaller, and in an alloy it also counts how the atoms share the space.", "Our own script averages the atoms' charges, and gives any maximum of the density on a bond between two like atoms of a non-metal or metalloid to those atoms.", "The values leave out spin–orbit coupling.", "The remaining notes are on the crystal's structure and ground state.", "The gap in r²SCAN+rVV10 is typically 20 to 30% too narrow, by our tests."], "caution": "The crystal's structure or ground state is in some doubt; see the notes after the results.", "structure": {"cell": {"a": 9.536, "b": 4.324, "c": 9.267, "beta": 103.17}, "sites": [["Cs", "2e", 0.2178, 0.25, 0.3153], ["Th", "2e", 0.3521, 0.25, 0.8193], ["Se", "2e", 0.613, 0.25, 0.3692], ["Se", "2e", 0.6631, 0.25, 0.9641], ["Cl", "2e", 0.0642, 0.25, 0.7189]], "relaxed_in": "r²SCAN+rVV10", "starting_structure": "a calculated one from the Alexandria database"}, "values": {"mean_charges_e": {"Cs": 0.83, "Th": 2.31, "Se": -1.2, "Cl": -0.75}, "mean_basin_volumes_Å3": {"Cs": 38.5, "Th": 22.0, "Se": 39.9, "Cl": 38.0}}, "ground_state": {"method": "r²SCAN+rVV10", "program": "our DFT code", "energy_above_hull_meV_per_atom": 63, "magnetic_order": "none"}, "notes_on_the_results": {"notes": ["The basins leave out 4% of the cell, where the density is under 0.001 electrons per bohr³.", "The remaining notes are on the crystal's structure and ground state.", "The crystal's relaxation moved far from the starting structure."]}, "run_times": {"this_property": ["Our DFT code, r²SCAN+rVV10 single point with Bader charges (10 atoms, 100 k-points): 18 s on 4 vCPUs (AMD EPYC)."]}}